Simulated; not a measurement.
{"formula": "La2CoInBi", "space_group": "P4/mmm", "property": "electric field gradients and quadrupole couplings", "method": {"name": "r²SCAN+rVV10", "program": "dft", "known_error": "In our tests on 74 crystals, 83 quadrupole couplings of various elements lay typically 10% from the measured ones, and within 25% four times in five, though small ones can be far off."}, "notes": ["The gradients are for atoms at rest. Vzz is the tensor's principal value of largest size. A coupling is the size of eQVzz/h, for the isotope's tabulated quadrupole moment Q (Stone, IAEA, INDC(NDS)-0833, 2021, and for Bi arXiv:2503.19488). The gradients are calculated with harder PAW data than usual, which can change the gradients at elements other than Bi by about a tenth.", "Spin–orbit coupling is left out, which can move the gradients at and beside In and Bi. In our tests it moved some heavy elements' by next to nothing, and Bi's in Bi₂Se₃ by over half.", "The remaining notes are on the crystal's structure and ground state.", "r²SCAN puts the magnetic metals Cr, Fe and Co too low in energy beside many of their compounds, so one that has been made can seem unstable, most of all where that element is among its competing phases."], "caution": "Some of these results are doubtful; see the notes after them.", "structure": {"cell": {"a": 5.239, "c": 4.933}, "sites": [["La", "2e", 0, 0.5, 0.5], ["Co", "1b", 0, 0, 0.5], ["In", "1a", 0, 0, 0], ["Bi", "1c", 0.5, 0.5, 0]], "relaxed_in": "r²SCAN+rVV10", "starting_structure": "a calculated one from the Alexandria database"}, "values": {"sites": {"La": {"Vzz_1e21_V_per_m2": 12.5, "asymmetry": 0.89, "isotope": "139La", "quadrupole_coupling_size_MHz": 62.2, "highest_NQR_line_MHz": 12.2}, "Co": {"Vzz_1e21_V_per_m2": -14.2, "asymmetry": 0.0, "isotope": "59Co", "quadrupole_coupling_size_MHz": 144, "highest_NQR_line_MHz": 30.9}, "In": {"Vzz_1e21_V_per_m2": -45.1, "asymmetry": 0.0, "isotope": "115In", "quadrupole_coupling_size_MHz": 842, "highest_NQR_line_MHz": 140}, "Bi": {"Vzz_1e21_V_per_m2": -9.58, "asymmetry": 0.0, "Vzz_axis": "along c", "isotope": "209Bi", "quadrupole_coupling_size_MHz": 97.8, "highest_NQR_line_MHz": 16.3}}}, "ground_state": {"method": "r²SCAN+rVV10", "program": "dft", "energy_above_hull_meV_per_atom": 157, "magnetic_order": "none"}, "notes_on_the_results": {"notes": ["By Löwdin's projections, Bi's p orbital along the axis of Vzz holds 1.26 electrons, and the two across it 1.21 each on average. These counts move charge from anions to cations, so they compare only between sites with like neighbours, and to about 0.03 electron. In our tests an imbalance of under 0.2 electron followed the gradient poorly.", "At La, Co and In, a coarser mesh of k-points may change the gradient by up to a quarter, or by 0.04 × 10²¹ V/m² where it is small.", "Where the asymmetry is near 1, Vzz's sign and axis say little."]}, "run_times": {"this_property": ["r²SCAN+rVV10 single point with electric field gradients (5 atoms, 2,816 k-points, 800 eV cutoff): 41 s on 16 vCPUs (AMD EPYC).", "r²SCAN+rVV10 single point with electric field gradients (5 atoms, 1,296 k-points, 800 eV cutoff): 75 s on 4 vCPUs (AMD EPYC).", "r²SCAN+rVV10 single point (5 atoms, 640 k-points): 19 s on 4 vCPUs (AMD EPYC).", "Together these used 17 vCPU-minutes."]}}